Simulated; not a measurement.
{"formula": "C30H22Cl2CuN2O12", "space_group": "P-1", "property": "band gap", "method": {"name": "HSE06, without phonons or spin–orbit coupling", "program": "dft", "known_error": "In our tests on nine magnetic oxides of copper, HSE06's gap was always wider than the measured one, by 1.4 eV on average."}, "notes": ["The least direct gap is taken within one spin.", "Excitations within a partly filled d shell can absorb light far below this gap.", "Coordinates of k are in the reciprocal axes of the conventional cell.", "The remaining notes are on the crystal's structure and ground state.", "r²SCAN+rVV10 can choose the wrong magnetic order, or give one to a crystal that really has none."], "caution": "The crystal's structure or ground state is in some doubt; see the notes after the results.", "structure": {"cell": {"a": 5.407, "b": 11.323, "c": 11.721, "alpha": 103.43, "beta": 101.2, "gamma": 96.87}, "sites": [["N", "2i", 0.2514, 0.1554, 0.0728], ["H", "2i", 0.0804, 0.2308, 0.7001], ["H", "2i", 0.1053, 0.6232, 0.563], ["H", "2i", 0.2096, 0.5725, 0.2109], ["H", "2i", 0.1696, 0.2145, 0.0287], ["H", "2i", 0.1965, 0.4962, 0.9432], ["H", "2i", 0.2524, 0.5109, 0.4035], ["H", "2i", 0.2892, 0.9118, 0.4432], ["H", "2i", 0.2947, 0.9727, 0.663], ["H", "2i", 0.4254, 0.149, 0.0515], ["H", "2i", 0.4336, 0.3263, 0.6264], ["H", "2i", 0.4491, 0.3701, 0.0881], ["Cu", "1a", 0, 0, 0], ["C", "2i", 0.0531, 0.5139, 0.2267], ["C", "2i", 0.0607, 0.1461, 0.359], ["C", "2i", 0.0765, 0.4793, 0.3342], ["C", "2i", 0.0692, 0.1159, 0.2341], ["C", "2i", 0.0735, 0.2089, 0.6043], ["C", "2i", 0.1243, 0.596, 0.6465], ["C", "2i", 0.1351, 0.8729, 0.4774], ["C", "2i", 0.14, 0.9062, 0.5987], ["C", "2i", 0.1746, 0.5255, 0.8608], ["C", "2i", 0.2611, 0.2323, 0.441], ["C", "2i", 0.2627, 0.1881, 0.1996], ["C", "2i", 0.2729, 0.262, 0.5642], ["C", "2i", 0.351, 0.64, 0.7362], ["C", "2i", 0.3753, 0.6022, 0.8429], ["C", "2i", 0.4434, 0.2772, 0.2845], ["O", "2i", 0.0475, 0.728, 0.093], ["O", "2i", 0.0883, 0.9705, 0.8435], ["O", "2i", 0.3279, 0.8743, 0.0428], ["O", "2i", 0.3427, 0.8817, 0.2477], ["O", "2i", 0.4483, 0.2939, 0.4029], ["O", "2i", 0.4912, 0.7196, 0.1267], ["Cl", "2i", 0.3043, 0.8002, 0.129]], "relaxed_in": "r²SCAN+rVV10", "starting_structure": "a measured one from the Crystallography Open Database"}, "values": {"band_gap_eV": 3.53, "gap_type": "between opposite spins", "valence_top_at": "zone-boundary point k = (0.5, 0, −0.5)", "conduction_bottom_at": "zone-boundary point k = (0.5, −0.5, 0)", "least_direct_gap_eV": 3.57, "least_direct_gap_at": "zone-boundary point k = (−0.5, 0.5, 0.5)", "sizes_of_the_largest_moments_within_atomic_spheres_μB": {"Cu": 0.74}}, "ground_state": {"method": "r²SCAN+rVV10", "program": "dft", "energy_above_hull_meV_per_atom": 462, "band_gap_eV": 2.0, "magnetic_order": "ferromagnetic", "kind_of_order_is_decided_in_this_method": false}, "notes_on_the_results": {"notes": ["The valence top is in the minority spin, and the conduction bottom in the other.", "The remaining notes are on the crystal's structure and ground state.", "The magnetic order is undecided, since the lowest states are too close to rank with confidence."]}, "run_times": {"this_property": ["HSE06 single point with band energies (69 atoms, 16 k-points, bands at 5 k-points, spin-polarised): 2.6 min on 32 vCPUs (Intel Xeon)."]}}